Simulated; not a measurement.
{"formula": "Cu2AuSnSe4", "space_group": "I-42m", "property": "Bader charges", "method": {"name": "r²SCAN, with Bader's analysis of the density", "program": "our DFT code", "known_error": "In our tests on over 100 crystals, our DFT code's and VASP's mean charges of an element differed by 0.01 e in the median, and by about 0.3 e at most, in perchlorates, where our DFT code's match a calculation with all the electrons."}, "notes": ["A Bader charge is not an oxidation state: in a salt it's usually smaller, and in an alloy it also counts how the atoms share the space.", "Our own script averages the atoms' charges, and gives any maximum of the density on a bond between two like atoms of a non-metal or metalloid to those atoms.", "Electrons between the atoms, as in an electride, count as an atom's unless the density has a maximum there.", "The values leave out spin–orbit coupling."], "values": {"mean_charges_e": {"Cu": 0.46, "Au": 0.05, "Sn": 1.19, "Se": -0.54}, "mean_basin_volumes_Å3": {"Cu": 15.1, "Au": 26.1, "Sn": 22.1, "Se": 27.8}}, "structure": {"cell": {"a": 5.764, "c": 11.415}, "sites": [["Cu", "4d", 0, 0.5, 0.25], ["Au", "2a", 0, 0, 0], ["Sn", "2b", 0, 0, 0.5], ["Se", "8i", 0.2489, 0.2489, 0.1388]], "relaxed_in": "r²SCAN", "starting_structure": "a calculated one from the Alexandria database"}, "ground_state": {"method": "r²SCAN", "program": "our DFT code", "energy_above_hull_meV_per_atom": 55, "magnetic_order": "none"}, "run_times": {"this_property": ["Our DFT code, r²SCAN single point with Bader charges (8 atoms, 432 k-points): 28 s on 4 vCPUs (AMD EPYC)."]}}